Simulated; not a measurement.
{"property": "core-level binding energies and their shifts (XPS)", "surface": "Ir(111), with a quarter layer of O in fcc hollows (2×2)", "species": "CoCp(CO)2 (dicarbonyl(cyclopentadienyl)cobalt), adsorbed whole. 2 of its C are each bonded to 1 Ir of the surface; its Co is bonded to 1 Ir of the surface. Within the slab 2 Ir–O bonds opened and 2 Ir–O bonds formed.", "structure_from": "r²SCAN+rVV10 in our DFT code relaxed it, after a search with a learned potential. It's the lowest structure found in which the adsorbate stays whole, but the search also met a lower product of a reaction. In that functional it lies at -2.57 eV from the clean slab and the free adsorbate.", "series": ["Core levels after adsorption of compounds of Co on Ir(111), with a quarter layer of O in fcc hollows (2×2), changing the ligands", "Core levels after adsorption of CoCp(CO)2 on metals with adsorbed O, changing the metal, with its usual cover of O"], "slab": "The slab was cut from the bulk crystal, with 4 atomic layers. The lowest 2 are held at the bulk's places. Here its cell has 64 Ir, 6 O, Co, 7 C and 5 H in all, on 1.02 nm², which makes 0.98 of the added species per nm².", "definition": "A binding energy is the energy that takes one electron out of that atom's core shell, with the other electrons relaxed and the nuclei held, as in the main line of an X-ray photoelectron spectrum (XPS). It counts from the Fermi level. For a shift from a gas, the clean face's work function is added. A shift is this line less the other, so that a positive one is a higher binding energy. Its initial-state part is the change in the depth of the shell's Kohn–Sham level without a hole, and its final-state part is the rest, which is negative where the hole is better screened. Satellites, multiplets and vibrations are left out.", "method": "Plane-wave PAW DFT in VASP 6.6.1, in r²SCAN, RPBE and PBEsol, all on that one structure, with a cutoff of 450 eV, real-space projectors, Gaussian smearing of 0.15 eV, a shifted 3×3 mesh, and the Coulomb kernel cut off across the vacuum. The PAW files are Ir, O, Co, C and H. Each energy is the difference of two self-consistent total energies, with and without the hole (ΔSCF). The hole is spherical and has no spin, and the rest of the core is frozen. The runs have no spin. The electron goes to the Fermi level. Our own classical correction, for a charge and its mirror image with the calculated dipole, takes out the repulsion of the hole's periodic images. Charges are Bader's, from critic2, and count the hole's own. They're only a rough guide to a shift, since a hole makes its atom's basin swell, and the border between two atoms of one element moves easily. So a species' gain of Bader electrons overstates what the hole draws from the slab, most of all where its atom is bonded to the surface. A bond here is a distance within about 0.4 Å of the sum of two covalent radii.", "scale": "The calculation gives only differences, so each functional is made to match one measured line of each element, which no shift depends on: Co 2p3/2 at 778.06 eV from the Fermi level in CoTe₂ (as given by Shelke et al., 2025); C 1s at 290.84 eV in CH4 gas (as given by Wang and Chong, 2025); O 1s at 539.9 eV in H2O gas (as given by Ozaki et al., 2016); Ir 4f7/2 at 60.8 eV from the Fermi level in iridium (as given by the X-Ray Data Booklet).", "known_errors": "Our lab check was on faces of metals, clean and with atoms or small molecules. r²SCAN missed 19 measured shifts of the substrate's own top atoms by 0.07 eV on average, or 20% of their mean size (RPBE by 0.06 eV and PBEsol by 0.06 eV), and by 0.1 at most, and had the right sign in 15 of the 15 of 0.2 eV or more. It missed 34 binding energies by 0.20 eV on average, or 0.05% (RPBE by 0.26 eV and PBEsol by 0.27 eV), and by 0.7 at most. In a change of those from one species or surface to another it missed by 0.29 eV, or 23% of the changes' mean size. That met our own marks. It had no case like this one, with such a species on this sort of substrate, so these values' errors may be larger. A transition metal's own line in a compound is less sure: r²SCAN missed 6 measured shifts of Ti, Cr, Fe and Co between gases by 0.45 eV on average, or 18% (HSE06 by 0.30 eV). The scale of Co is set in a metallic crystal, and carries over to other materials less well. On such scales r²SCAN's binding energies of gases were off from measurements by -0.1 to +0.1 eV for Sn, -1.2 to -0.3 eV for Ti, -1.1 to -0.3 eV for Cr, +0.3 to +0.4 eV for Fe and +0.2 to +0.9 eV for Co (at most 0.3%), and no other element was tested. A distance between such a line and another element's has that error too, and shifts between like compounds should be surer. On the molecules by which we chose the PAW files, r²SCAN's shifts differed on average from those of all-electron PySCF, whose whole core relaxes, by 0.04 eV for Co (5%; 2 molecules; 0.17 eV in the final-state part alone), 0.05 eV for C (1%; 10 molecules; 0.03 eV in the final-state part alone) and 0.03 eV for O (2%; 8 molecules; 0.05 eV in the final-state part alone). No all-electron calculation has tested the frozen core of Ir. In tests on Al, Cu or Ru, a line moved by 0.02 eV on average and 0.07 at most with the holes twice as far apart, at the same coverage (6 holes, in PBEsol); by 0.01 eV on average and 0.02 at most with a finer k-mesh (6 holes, in PBEsol); by 0.04 eV on average and 0.14 at most with a cutoff of 600 eV and exact projectors (6 holes, in r²SCAN). At the top of a tall species the holes' distance moved one by 0.11 eV. No thicker slab of a metal was tested. No shift of a surface species from a free molecule was checked against measurements, and such a one also has the error of the face's vacuum level. The lines are for this coverage, and include the field of the species in the other cells. In three PBEsol tests outside metals, a quarter of the coverage moved a line by 0.14 to 0.37 eV, or 14 to 27% of the species' change to the vacuum level. A line also depends on its structure: bonds 0.02 Å shorter moved one molecule's Hf 4f by 0.22 eV.", "substrate": {"about": "Its own lines are of a hole in a supercell of 64 atoms of the bulk crystal, at the slab's calculated lattice. The scales' crystals have lattices of their own, so even a pure metal's line can differ a little from the one that sets its scale.", "binding_energy_eV": {"Ir 4f7/2": {"r²SCAN": 60.81, "RPBE": 60.81, "PBEsol": 60.81}}, "clean_face's_work_function_eV": {"r²SCAN": 5.71, "RPBE": 5.47, "PBEsol": 5.73}, "work_function_with_the_species_in_r²SCAN_eV": 4.82}, "lines": [{"line": "Co 2p3/2", "atom": "Co1", "which_is": "Co in CoCp(CO)2, bonded to 7 C, and to Ir of the surface", "atoms_like_it_with_itself": 1, "bond_lengths_ang": {"C": "1.89 to 2.19", "surface Ir": [2.71]}, "height_over_the_clean_face's_outermost_heavy_atom_ang": 1.0, "binding_energy_eV": {"r²SCAN": 778.95, "RPBE": 778.98, "PBEsol": 779.01}, "shifts": [{"from": "free CoCp(CO)2's Co bonded to 7 C", "eV": {"r²SCAN": -1.81, "RPBE": -1.88, "PBEsol": -1.68}, "initial-state_part_in_r²SCAN_eV": 1.5, "final-state_part_in_r²SCAN_eV": -3.31}], "in_r²SCAN": {"bader_charge_without_and_with_the_hole_e": [0.6, 0.45], "species'_gain_of_bader_electrons_with_the_hole": 1.05, "correction_for_the_hole's_images_already_included_eV": 0.0}}, {"line": "C 1s", "atom": "C2", "which_is": "C in CoCp(CO)2, bonded to O and Co, and to Ir of the surface", "atoms_like_it_with_itself": 2, "bond_lengths_ang": {"O": [1.18], "Co": [1.94], "surface Ir": [1.95]}, "height_over_the_clean_face's_outermost_heavy_atom_ang": 0.8, "binding_energy_eV": {"r²SCAN": 285.8, "RPBE": 285.7, "PBEsol": 285.91}, "shifts": [{"from": "free CoCp(CO)2's C bonded to O and Co", "eV": {"r²SCAN": -1.32, "RPBE": -1.37, "PBEsol": -1.23}, "initial-state_part_in_r²SCAN_eV": 1.54, "final-state_part_in_r²SCAN_eV": -2.86}], "in_r²SCAN": {"bader_charge_without_and_with_the_hole_e": [0.85, 0.12], "species'_gain_of_bader_electrons_with_the_hole": 1.05, "correction_for_the_hole's_images_already_included_eV": 0.0}}, {"line": "O 1s", "atom": "O3", "which_is": "O in CoCp(CO)2, bonded to C", "atoms_like_it_with_itself": 2, "bond_lengths_ang": {"C": [1.18]}, "height_over_the_clean_face's_outermost_heavy_atom_ang": 1.6, "binding_energy_eV": {"r²SCAN": 531.14, "RPBE": 531.12, "PBEsol": 531.22}, "shifts": [{"from": "free CoCp(CO)2's O bonded to C", "eV": {"r²SCAN": -2.17, "RPBE": -2.27, "PBEsol": -2.13}, "initial-state_part_in_r²SCAN_eV": 0.51, "final-state_part_in_r²SCAN_eV": -2.68}], "in_r²SCAN": {"bader_charge_without_and_with_the_hole_e": [-1.14, -0.73], "species'_gain_of_bader_electrons_with_the_hole": 0.86, "range_of_the_like_atoms'_initial-state_shifts_from_this_one_eV": [0.0, 0.1], "correction_for_the_hole's_images_already_included_eV": -0.01}}, {"line": "C 1s", "atom": "C4", "which_is": "C in CoCp(CO)2, bonded to H, 2 C and Co", "atoms_like_it_with_itself": 5, "bond_lengths_ang": {"H": [1.08], "C": [1.42, 1.42], "Co": [2.19]}, "height_over_the_clean_face's_outermost_heavy_atom_ang": 1.9, "binding_energy_eV": {"r²SCAN": 284.0, "RPBE": 284.02, "PBEsol": 284.1}, "shifts": [{"from": "free CoCp(CO)2's C bonded to H, 2 C and Co", "eV": {"r²SCAN": -1.19, "RPBE": -1.32, "PBEsol": -1.18}, "initial-state_part_in_r²SCAN_eV": 1.34, "final-state_part_in_r²SCAN_eV": -2.53}], "in_r²SCAN": {"bader_charge_without_and_with_the_hole_e": [-0.09, -1.25], "species'_gain_of_bader_electrons_with_the_hole": 0.76, "range_of_the_like_atoms'_initial-state_shifts_from_this_one_eV": [-0.07, 0.05], "correction_for_the_hole's_images_already_included_eV": -0.02}}, {"line": "Ir 4f7/2", "atom": "Ir5", "which_is": "surface Ir bonded to 9 Ir, and to C of the species", "atoms_like_it_with_itself": 1, "bond_lengths_ang": {"Ir": "2.62 to 2.84", "species C": [1.95]}, "height_over_the_clean_face's_outermost_heavy_atom_ang": -1.1, "binding_energy_eV": {"r²SCAN": 60.97, "RPBE": 60.94, "PBEsol": 60.93}, "shifts": [{"from": "the substrate's own line", "eV": {"r²SCAN": 0.16, "RPBE": 0.13, "PBEsol": 0.12}, "initial-state_part_in_r²SCAN_eV": -0.06, "final-state_part_in_r²SCAN_eV": 0.22}], "in_r²SCAN": {"bader_charge_without_and_with_the_hole_e": [0.05, -0.11], "correction_for_the_hole's_images_already_included_eV": 0.0}}, {"line": "Ir 4f7/2", "atom": "Ir6", "which_is": "surface Ir bonded to O and 9 Ir, and to C of the species", "atoms_like_it_with_itself": 1, "bond_lengths_ang": {"O": [2.06], "Ir": "2.66 to 2.97", "species C": [2.01]}, "height_over_the_clean_face's_outermost_heavy_atom_ang": -1.0, "binding_energy_eV": {"r²SCAN": 61.07, "RPBE": 61.05, "PBEsol": 61.04}, "shifts": [{"from": "the substrate's own line", "eV": {"r²SCAN": 0.26, "RPBE": 0.24, "PBEsol": 0.23}, "initial-state_part_in_r²SCAN_eV": 0.08, "final-state_part_in_r²SCAN_eV": 0.18}], "in_r²SCAN": {"bader_charge_without_and_with_the_hole_e": [0.28, 0.11], "correction_for_the_hole's_images_already_included_eV": 0.0}}, {"line": "Ir 4f7/2", "atom": "Ir7", "which_is": "surface Ir bonded to 9 Ir, and to Co of the species", "atoms_like_it_with_itself": 1, "bond_lengths_ang": {"Ir": "2.66 to 2.76", "species Co": [2.71]}, "height_over_the_clean_face's_outermost_heavy_atom_ang": -1.2, "binding_energy_eV": {"r²SCAN": 60.29, "RPBE": 60.3, "PBEsol": 60.32}, "shifts": [{"from": "the substrate's own line", "eV": {"r²SCAN": -0.52, "RPBE": -0.51, "PBEsol": -0.49}, "initial-state_part_in_r²SCAN_eV": -0.5, "final-state_part_in_r²SCAN_eV": -0.02}], "in_r²SCAN": {"bader_charge_without_and_with_the_hole_e": [-0.08, -0.24], "correction_for_the_hole's_images_already_included_eV": 0.0}}], "agreement_of_the_functionals": {"shifts_whose_sign_they_agree_on": 7, "shifts_whose_sign_they_disagree_on": 0, "their_mean_span": "0.10 eV, or 10% of the shifts' mean size"}, "clean_face's_top_atoms'_binding_energies_in_r²SCAN_eV": ["O bonded to 3 Ir, 0.0 Å deep: 530.22", "Ir bonded to O and 9 Ir, 1.2 Å deep: 60.71", "Ir bonded to 9 Ir, 1.3 Å deep: 60.08", "Ir bonded to 12 Ir, 3.4 Å deep: 60.88"], "structure": {"about": "In Å, with z along the outward normal. The atoms with lines are numbered, and the rest of the species and the slab's nearest atoms follow.", "cell_ang": [[10.844, 0.0, 0.0], [-5.422, 9.391, 0.0], [0.0, 0.0, 22.0]], "atoms": ["Co1 0.00 0.00 0.00", "C2 -0.40 -1.88 -0.20", "O3 -0.71 -2.72 0.57", "C4 1.98 0.35 0.87", "Ir5 -0.07 -1.52 -2.09", "Ir6 -1.52 0.80 -1.99", "Ir7 1.22 0.88 -2.25", "C 1.24 1.57 0.84", "C 0.03 1.37 1.55", "C 0.02 0.03 2.04", "C 1.22 -0.60 1.60", "H 1.56 2.49 0.37", "H -0.75 2.10 1.69", "H -0.78 -0.44 2.60", "H 1.49 -1.63 1.77", "H 2.94 0.19 0.41", "C -1.87 0.25 -0.08", "O -2.77 0.27 0.68", "O -1.41 2.62 -1.02", "Ir 1.21 -3.80 -2.25", "Ir 2.62 -1.39 -2.29", "Ir -2.87 -1.46 -2.26", "Ir 1.23 -0.63 -4.45", "Ir -1.46 -3.80 -2.30", "O 3.90 2.47 -0.93", "Ir -0.11 1.71 -4.44", "Ir 2.58 1.69 -4.45", "Ir -4.22 0.92 -2.28", "Ir 3.95 0.88 -2.22", "Ir -0.10 -2.97 -4.41", "Ir 2.54 3.28 -2.22", "Ir -0.02 3.33 -2.22", "Ir -1.48 -0.63 -4.39", "Ir -2.79 1.72 -4.37", "Ir -2.94 3.29 -2.16", "O -4.22 -2.25 -0.94"]}, "run_times": ["the ground state of a slab in VASP, in PBEsol and then RPBE and then r²SCAN (83 atoms): 4,801 s on 16 vCPUs (Intel Xeon).", "a core hole of a slab in VASP, in PBEsol and then RPBE and then r²SCAN, 7 runs (83 atoms): 2,482 to 5,172 s each on 16 vCPUs (AMD EPYC, Intel Xeon)."]}